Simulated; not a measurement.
{"property": "capture of carriers at a defect's level", "host": "silicon", "formula": "Si", "space_group": "Fd-3m", "defect": "Pt on a site of Si next to an interstitial H", "symbol": "Pt_Si–H_i", "level": "(0/-1)", "series": ["Capture at the levels of Pt_Si–H_i in silicon", "Capture at the (0/-1) level of Pt_Si in silicon, alone and with a neighbouring defect", "Capture at the (0/-1) level of H_i in silicon, alone and with a neighbouring defect"], "method": "Every value is calculated by DFT, and not measured, in our plane-wave PAW DFT code. Each is under its method's name: the screened hybrid HSE06; DD-r²SCAN, which is r²SCAN with a share of 1/ε∞ = 0.089 of unscreened exact exchange; the middle-range hybrid HISS; or plain r²SCAN, whose gap is too narrow. The cell has 216 sites, on r²SCAN's lattice, with a shifted 2×2×2 k-mesh and smooth cutoffs centred on 480 eV (HSE06 and HISS) and 570 eV (DD-r²SCAN and r²SCAN). Each charge's start came from a search of many sites, shapes and spins in r²SCAN and HSE06, on an earlier build. HSE06 relaxed those starts. To find two states that a downhill path joins, one charge's structure is then given the other charge and relaxed. Each method relaxed both states at those spins, and followed each along the line through the minima, with closed shells kept unpolarised. Lower electronic states were searched for at both minima's structures, and not at the other points. The points take a looser SCF tolerance than the default, which moved a test's energy by under 0.2 meV. Where the carrier leaves its orbital on the defect, the difference of the two curves is extended as a straight line. Levels have Kumagai and Oba's correction (Phys. Rev. B 89, 195205), and count from that method's own band edges. Cross-sections follow Alkauskas, Yan and Van de Walle (Phys. Rev. B 90, 075202), on each method's anharmonic curves. All take HSE06's electron–phonon coupling with the bands within 26 meV of the edge, uncorrected for the cell's charge, and a point charge's Sommerfeld factor at HSE06's harmonic mean mass. That analysis is by our own code. There is no spin–orbit coupling, dispersion term, vibrational entropy or narrowing of the gap by vibrations.", "lab_check": {"result": "This kind missed most of the marks that were set before it was compared with measurements. Only its levels passed. The figures are HSE06's, mostly for Si, Ge and GaN, and no gate oxide or silicon nitride was checked.", "levels": "Passed in HSE06 and DD-r²SCAN, and missed in the other two. 55 of 57 were found, and missed by 0.13 eV on average (10% of the gap), and by up to 0.67. DD-r²SCAN's missed by 0.13, HISS's by 0.18 and r²SCAN's by 0.28. Differences within a host missed by 0.14 eV, which is 90% of their mean size, though those over 0.2 eV had the right sign in 93% of pairs. The only three in oxides (Ga₂O₃ and ZnO) were all about 0.4 eV too shallow (34 to 71% of their depth). HSE06's gaps of GaN and AlN are 8% too narrow, and the other hybrids' 5 to 16% too wide. Oxides' gaps may be further off.", "relaxation_energies": "Missed. 20 were too large by 0.17 eV on average (53% of the measured mean), as an offset and not a factor, and the other hybrids' were larger still. In GaN about 0.07 eV of that comes from how the measured ones are defined. Changes within a host were good to 28%, and those over 0.1 eV had the right sign in 96% of pairs. Ten phonon energies were 37% too low, largely as they leave out the ions beyond the cell.", "light": "Missed. All 16 energies were too low, by 0.45 eV on average (17%; DD-r²SCAN's missed by 12% and HISS's by 11%) and by up to 1.3 in ZnO, though changes over 0.2 eV within a host all had the right sign. Ten widths in GaN were within 11% on average, but their order was unreliable.", "cross_sections": "Missed badly. 30 of 44 got a value. The 16 that release under three times their relaxation energy were off by a median factor of 10, and by up to 10⁵. The other 14 were off by a median factor of about 6,000, and by up to 10¹⁰ or more, nearly all too low, as were all 7 at attractive centres.", "barriers": "Missed. The cross-sections' own had a value for only 11, which missed by 0.02 eV on average, or as much as their size. Of the 16 classical barriers on the curves, 8 were under 0.1 eV, and the rest were 0.12 to 2.3 eV. So a high barrier or a small cross-section here doesn't show that the real capture is slow."}, "known_error": "A random sample, of 69 levels of 25 defects, was repeated in HSE06 in a cell about twice as large, at one k-point. In gaps over 2 eV the levels moved by 0.3% of the gap on average, the relaxation energies by 1.5% of their mean and the barriers by 5% of theirs. In narrower gaps those were 1.3%, 7% and 27%, the last mostly in a few cases. Cross-sections typically moved under twofold, but at worst by over 10⁵ (in Ge). By the later, fuller set of those repeats, about one in nine distances between the minima, and one in seven Huang–Rhys factors, moved by 10% or more. Searching 26 crossings in all coordinates changed their barriers by about 20% of their mean, and lowered 5 by over 0.1 eV. In a small cell, VASP's HSE06 repeated 172 sums of the two relaxation energies to 0.3% of their mean in the wider gaps, and to 0.5% in the narrower. In one more it ended in another electronic state, and was 55% higher. A barrier that rests on an extended curve is rough. Searching 61 defects again, with three times the random moves, found a lower state at 7 of their 183 stable charges (4%).", "definitions": "Q is the mass-weighted distance along the straight line from the higher charge's minimum (x = 0) to the lower's (x = 1). A charge's relaxation energy is its energy at the other's structure above its own minimum. Its phonon energy is from the cell's curvature along Q about that minimum, and its Huang–Rhys factor counts the phonons in its relaxation. A barrier on the curves is the least classical energy at which the two states meet, with the carrier at its band's edge. Tunnelling or a crossing off the line can make a real activation energy far lower, and a repulsive centre's field adds to it. Marcus's is (released − λ)²/4λ, for the mean relaxation energy λ, where the two are within twofold. A capture is inverted if it releases more than the final charge's relaxation energy. Light's energies are vertical ones, between the level and that band's edge. They're given where they lie in the gap and both charges keep the carrier on the defect, and don't show that it glows. A width is at half height, for a Gaussian. It takes one vibration along the line for all those in the cell, and so is narrower than they would give wherever soft and stiff ones both take part. A cross-section is for direct capture by many phonons alone, into one final structure, and is the coefficient over √(3kT/m), with the density-of-states mass. It leaves out capture through excited or hydrogen-like states, other vibrations, Auger capture and light, so a real one can be far larger. The carrier is taken to be in its band, though many oxides trap holes by themselves. A host's atom between the sites, with an empty site beside it, has sometimes just swung aside by about 1 Å, with its bonds whole. A small v is a vacancy.", "notes_with_values_in_HSE06_unless_they_name_another_method": ["Some of these results are doubtful; see the notes after them."], "band_gap_eV": {"HSE06": 1.14, "DD-r²SCAN": 1.15, "HISS": 1.42, "r²SCAN": 0.77}, "level_above_valence_band_eV": {"HSE06": 0.68, "DD-r²SCAN": 0.71, "HISS": 0.85, "r²SCAN": 0.54}, "distance_between_the_minima_u½Å": {"HSE06": 2.95, "DD-r²SCAN": 2.03, "HISS": 2.87, "r²SCAN": 2.62}, "longest_move_of_an_atom_Å": {"HSE06": 0.27, "DD-r²SCAN": 0.13, "HISS": 0.26, "r²SCAN": 0.23}, "states": [{"charge": 0, "net_spin_μB": 1, "structure_in_HSE06": "One Pt lies on a 4-fold site of Si, with 1 H at 1.62 Å and 4 Si at 2.37 to 2.38 Å. One H lies between the sites, with 1 Pt at 1.62 Å and 5 Si at 2.32 to 2.63 Å. Those two atoms are 1.62 Å apart.", "relaxation_energy_eV": {"HSE06": 0.15, "DD-r²SCAN": 0.14, "HISS": 0.17, "r²SCAN": 0.12}, "phonon_energy_meV": {"HSE06": 11, "DD-r²SCAN": 15, "HISS": 12, "r²SCAN": 11}, "Huang_Rhys_factor": {"HSE06": 13.0, "DD-r²SCAN": 9.2, "HISS": 14.0, "r²SCAN": 11.0}}, {"charge": -1, "net_spin_μB": 0, "structure_in_HSE06": "One Pt lies on a 4-fold site of Si, with 1 H at 1.61 Å and 4 Si at 2.34 to 2.38 Å. One H lies between the sites, with 1 Pt at 1.61 Å and 6 Si at 2.35 to 2.76 Å. Those two atoms are 1.61 Å apart.", "relaxation_energy_eV": {"HSE06": 0.14, "DD-r²SCAN": 0.13, "HISS": 0.16, "r²SCAN": 0.12}, "phonon_energy_meV": {"HSE06": 15, "DD-r²SCAN": 18, "HISS": 16, "r²SCAN": 15}, "Huang_Rhys_factor": {"HSE06": 9.7, "DD-r²SCAN": 7.4, "HISS": 10.0, "r²SCAN": 7.9}}], "electron_capture": {"reaction": "Pt_Si–H_i(0) + e⁻ → Pt_Si–H_i(-1)", "centre": "neutral", "energy_released_eV": {"HSE06": 0.46, "DD-r²SCAN": 0.44, "HISS": 0.57, "r²SCAN": 0.24}, "barrier_rests_on_an_extended_curve_in": "r²SCAN", "barrier_on_the_curves_eV": {"HSE06": "not found, as the level stops moving", "DD-r²SCAN": "not found, as the level stops moving", "HISS": "not found, as the level stops moving", "r²SCAN": "0.0 to 0.2, by where the extension begins"}, "Marcus's_barrier_eV": {"HSE06": 0.17, "DD-r²SCAN": 0.18, "HISS": 0.26, "r²SCAN": 0.03}, "emitted_light_eV": {"HSE06": 0.31, "DD-r²SCAN": 0.31, "HISS": 0.42, "r²SCAN": 0.12}, "its_width_at_0_K_eV": {"DD-r²SCAN": 0.1}, "absorbed_light_that_frees_the_carrier_eV": {"HSE06": 0.6, "DD-r²SCAN": 0.58, "HISS": 0.74, "r²SCAN": 0.35}, "no_cross_section": "The curves give none."}, "hole_capture": {"reaction": "Pt_Si–H_i(-1) + h⁺ → Pt_Si–H_i(0)", "centre": "attractive", "energy_released_eV": {"HSE06": 0.68, "DD-r²SCAN": 0.71, "HISS": 0.85, "r²SCAN": 0.54}, "barrier_rests_on_an_extended_curve_in": "HSE06, DD-r²SCAN, HISS and r²SCAN", "barrier_on_the_curves_eV": {"HSE06": 0.89, "DD-r²SCAN": 0.89, "HISS": 1.1, "r²SCAN": 0.53}, "Marcus's_barrier_eV": {"HSE06": 0.51, "DD-r²SCAN": 0.61, "HISS": 0.73, "r²SCAN": 0.38}, "emitted_light_eV": {"HSE06": 0.54, "DD-r²SCAN": 0.57, "HISS": 0.68, "r²SCAN": 0.42}, "its_width_at_0_K_eV": {"HSE06": 0.1, "DD-r²SCAN": 0.11, "HISS": 0.11, "r²SCAN": 0.09}, "absorbed_light_that_frees_the_carrier_eV": {"HSE06": 0.83, "DD-r²SCAN": 0.84, "HISS": 1.01, "r²SCAN": 0.65}, "doubts_on_the_cross_section": "In HSE06 the capture releases over three times its relaxation energy, where one vibration gives far too little, and other routes usually take over. An attractive centre often captures much faster through its hydrogen-like states.", "direct_multiphonon_cross_section_at_300_K_cm²": {"HSE06": 4.5e-23, "DD-r²SCAN": 5.8e-23, "HISS": "under 1e-24", "r²SCAN": 1.5e-19}, "in_HSE06": {"coupling_eV_per_u½Å": 0.024, "coupling_taken_at": "Pt_Si–H_i(-1)", "Sommerfeld_factor_at_300_K": 6.9, "coefficient_at_300_K_cm³_per_s": 7e-16, "cross_section_cm²": {"150 K": "under 1e-24", "450 K": 7e-21}, "its_activation_energy_near_300_K_eV": 0.33}}, "agreement_between_methods": {"the_level_lies": {"in the gap's upper half": "HSE06, DD-r²SCAN, HISS and r²SCAN"}, "the_electron's_capture_is": {"inverted": "HSE06, DD-r²SCAN, HISS and r²SCAN"}, "the_hole's_capture_is": {"inverted": "HSE06, DD-r²SCAN, HISS and r²SCAN"}, "range_of_λ_among_the_hybrids_as_percent_of_its_mean": 19}, "atoms_in_HSE06": {"orbital_that_takes_the_carrier": "By Löwdin's projections at x = 0.5 and one k-point, which can make like atoms differ, it has 25% on Si2 (mostly p), 16% on Si1 (mostly p) and 13% on Pt1 (mostly d), and 9% on the half of the atoms that is furthest from the defect.", "bonds_and_near_distances_that_change_most_Å_from_0_to_-1": ["Si9–Si2 2.380 → 2.327", "Si11–Si3 2.369 → 2.324", "Si3–Si10 2.370 → 2.411", "Si1–Pt1 2.375 → 2.337", "Si12–Si9 2.375 → 2.338", "Si3–Pt1 2.372 → 2.337"], "columns": "atom | place at x = 0, in Å from the defect's middle | move to x = 1, in Å | moments at x = 0 and 1, in μB", "nearest_atoms": ["H1 | 0.54 0.42 0.42 | -0.10 0.25 -0.03 | 0.00 0.00", "Pt1 | -0.54 -0.42 -0.42 | 0.00 0.12 -0.01 | 0.21 0.00", "Si1 | 0.69 -1.80 1.07 | -0.15 0.07 -0.01 | 0.13 0.00", "Si2 | 0.69 1.07 -1.80 | 0.05 -0.05 -0.11 | 0.13 0.00", "Si3 | -1.99 0.91 0.91 | 0.01 -0.11 0.13 | 0.03 0.00", "Si4 | -2.05 -1.72 -1.73 | 0.08 0.02 0.01 | 0.02 0.00", "Si5 | 2.09 -0.44 2.36 | -0.06 0.01 -0.03 | 0.01 0.00", "Si6 | 2.08 2.36 -0.45 | -0.01 -0.02 -0.06 | 0.01 0.00", "Si7 | -0.66 2.29 2.28 | -0.03 0.00 0.04 | 0.00 0.00", "Si8 | 3.39 0.94 0.94 | -0.03 0.00 -0.02 | 0.00 0.00", "Si9 | 2.01 -0.41 -3.12 | 0.06 0.02 -0.08 | 0.01 0.00", "Si10 | -3.37 2.27 -0.45 | 0.06 -0.07 0.04 | 0.02 0.00", "Si11 | -3.37 -0.45 2.27 | -0.06 -0.01 0.09 | 0.02 0.00", "Si12 | 3.39 0.95 -4.49 | 0.05 0.00 -0.05 | 0.01 0.00"]}, "curves_in_HSE06": {"columns": "x | Q in u½Å | the cell's energy in eV above its own minimum, of Pt_Si–H_i(0) | of Pt_Si–H_i(-1). Brackets mark a point that the curve leaves out, as one charge's electrons are changing their state there or before it, and a dash one that wasn't obtained.", "points": ["-3.27 | -9.67 | 2.587 | –", "-2.45 | -7.24 | 1.397 | –", "-1.71 | -5.04 | 0.626 | (0.780)", "-1.08 | -3.18 | 0.219 | (0.362)", "0.00 | 0.00 | 0.000 | (0.142)", "0.25 | 0.74 | 0.008 | 0.098", "0.50 | 1.48 | 0.031 | 0.049", "0.75 | 2.21 | 0.076 | 0.013", "1.00 | 2.95 | 0.146 | 0.000", "1.83 | 5.39 | 0.579 | 0.172", "2.52 | 7.44 | (1.184) | 0.619", "3.24 | 9.57 | (2.043) | 1.410", "3.99 | 11.79 | – | 2.602"]}, "host_crystal": {"primitive_cell_Å": ["0.0000 2.7221 -2.7221", "-2.7221 -2.7221 0.0000", "0.0000 2.7221 2.7221"], "supercell_matrix": [[-3, -6, -3], [-3, 0, 3], [-3, 0, -3]], "nearest_image_Å": 16.3, "means_over_directions_in_HSE06": {"optical_permittivity": 11.22, "static_permittivity": 11.2}, "masses_of_one_band_and_valley_in_HSE06": {"electron": {"density_of_states": 0.32, "harmonic_mean": 0.26}, "hole": {"density_of_states": 0.57, "harmonic_mean": 0.22}}}, "notes_on_the_results": {"notes_with_values_in_HSE06_unless_they_name_another_method": ["In the search for starts Pt_Si–H_i(-1) had another spin within 0.1 eV, so its spin is undecided.", "In HSE06, DD-r²SCAN and HISS the level stops moving along the line before it reaches the conduction band. An excited state, which an extended curve may follow, or other motions could still take it there, so this doesn't show that electrons are captured slowly.", "In HSE06, HISS and r²SCAN the curves leave out one or more points at or between the minima, from where the energy or slope breaks from their trend, so barriers beyond that are less sure.", "In r²SCAN the range of the electron's barrier includes an extension from a point at which two orbitals seem to mix, which tends to be too high."]}, "run_times": ["HSE06 relaxation and search for lower electronic states in our DFT code, 3 runs (217 atoms): 51 to 88 s each on one H200.", "HSE06 in our DFT code: both charges' relaxations, the points of both curves, and the searches for lower electronic states (217 atoms): 618 s on one H100.", "HSE06 relaxation of the perfect supercell, and band edges in the primitive cell, in our DFT code (216 atoms): 28 s on one H200.", "HSE06 electron–phonon couplings with the band edges in our DFT code (217 atoms): 499 s on one H200.", "DD-r²SCAN in our DFT code: both charges' relaxations, the points of both curves, and the searches for lower electronic states (217 atoms): 1,035 s on one H200.", "DD-r²SCAN relaxation of the perfect supercell, and band edges in the primitive cell, in our DFT code (216 atoms): 26 s on one H200.", "HISS in our DFT code: both charges' relaxations, the points of both curves, and the searches for lower electronic states (217 atoms): 610 s on one H200.", "HISS relaxation of the perfect supercell, and band edges in the primitive cell, in our DFT code (216 atoms): 29 s on one H200.", "r²SCAN in our DFT code: both charges' relaxations, the points of both curves, and the searches for lower electronic states (217 atoms): 3,007 s on 32 vCPUs (AMD EPYC).", "r²SCAN relaxation of the perfect supercell, and band edges in the primitive cell, in our DFT code (216 atoms): 57 s on 32 vCPUs (AMD EPYC)."]}